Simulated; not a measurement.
{"formula": "NiRuPt2", "space_group": "I4/mmm", "property": "relaxed structure and formation energy", "method": {"name": "r²SCAN", "program": "dft", "known_error": "On magnetic metals in our tests, it missed measured formation enthalpies by 0.08 eV per atom and volumes by 2% on average. Its competing phases and elements may have used any of our builds. Put on one zero, their energies agreed within 0.13 meV per atom in nine of ten, but about one magnetic run in fifty ended in another state."}, "notes": ["A learned potential took the relaxation's first steps, and DFT finished it. No distortion of lower symmetry was looked for, except any that an order of spins or orbitals brings, so the crystal may be unstable against one.", "The values with spin–orbit coupling rest on a further run, with no atom moved and the spins started along c. All the others leave it out.", "The hull is built from a list of measured and predicted phases of these elements, in the same method. Most of those were relaxed by a learned potential and then loosely by DFT, which in a few left the potential's cell as it was.", "In our tests the cohesive energies of 22 transition metals missed by 0.4 eV per atom on average, and a compound carries its elements' errors in proportion.", "The states at the Fermi level are averaged over about 0.1 eV.", "The formation energy is relative to ferromagnetic fcc Ni, hcp Ru and fcc Pt.", "r²SCAN can give a metal moments that are too large, or that the real one lacks, and can choose the wrong order."], "structure": {"cell": {"a": 3.79, "c": 7.636}, "sites": [["Ni", "2a", 0, 0, 0], ["Ru", "2b", 0, 0, 0.5], ["Pt", "4d", 0, 0.5, 0.25]], "relaxed_in": "r²SCAN", "before_relaxation": {"source": "a calculated one from the Alexandria database", "space_group": "I4/mmm", "cell": {"a": 3.825, "c": 7.7}, "sites": [["Ni", "2a", 0, 0, 0], ["Ru", "2b", 0, 0, 0.5], ["Pt", "4d", 0, 0.5, 0.25]]}}, "values": {"formation_energy_eV_per_atom": -0.008, "energy_above_hull_meV_per_atom": 86, "cohesive_energy_eV_per_atom": 5.59, "band_gap_eV": 0.0, "states_at_fermi_level_per_eV_per_atom": 0.9, "unenhanced_sommerfeld_coefficient_mJ_per_K2_per_mol_of_atoms": 2.12, "density_g_per_cm3": 16.65, "volume_Å3_per_atom": 13.71, "magnetic_order": "antiferromagnetic", "kind_of_order_is_decided_in_this_method": true, "net_moment_μB_per_formula_unit": 0.0, "formation_energy_with_spin_orbit_eV_per_atom": -0.006, "band_gap_with_spin_orbit_eV": 0.0, "states_at_fermi_level_with_spin_orbit_per_eV_per_atom": 1.03, "dimensions_of_bonding": 3, "is_polar": false, "nearest_neighbours_Å": {"Ni–Ru": 2.68, "Pt–Pt": 2.68}, "neighbours": {"Ni": "4 Ru at 2.68 Å and 8 Pt at 2.69 Å [cuboctahedron]", "Ru": "4 Ni at 2.68 Å and 8 Pt at 2.69 Å [cuboctahedron]", "Pt": "4 Pt at 2.68 Å, 4 Ni at 2.69 Å and 4 Ru at 2.69 Å [cuboctahedron]"}, "shortest_distances_of_other_pairs_Å": {"Ni–Ni": 3.79, "Ru–Ru": 3.79}, "lowest_mixture_of_other_formulas": [{"formula": "NiPt2", "space_group": "I4/mmm", "share_of_atoms": 0.75, "formation_energy_eV_per_atom": -0.125, "structure_is_from": "Alexandria"}, {"formula": "Ru", "share_of_atoms": 0.25}], "energy_above_that_mixture_meV_per_atom": 86}, "notes_on_the_results": {"notes": ["Another structure of this formula, one built by analogy with a form of FeNiPt₂, in space group P4/mmm, lies 49 meV per atom above the crystal."]}, "run_times": {"relaxation_and_ground_state": ["The learned potential PET-OMat, first guess at the structure, which DFT may not use (4 atoms): 10 s on 4 vCPUs (AMD EPYC).", "r²SCAN single point, 7 runs: from 7 s (4 atoms, 144 k-points, spin-polarised) to 76 s (8 atoms, 300 k-points, spin-polarised, light settings) on 4 vCPUs (Intel Xeon), summing to 2.9 min.", "r²SCAN single point, 4 runs (spin-polarised): from 15 s (16 atoms, 150 k-points, light settings) to 2.0 min (8 atoms, 2,400 k-points) on 16 vCPUs (Intel Xeon), summing to 2.8 min.", "r²SCAN relaxation (4 atoms, 800 k-points, spin-polarised, 5 steps): 22 s on 4 vCPUs (Intel Xeon).", "r²SCAN relaxation, 3 runs (spin-polarised): from 19 s (4 atoms, 3,888 k-points, 5 steps) to 75 s (8 atoms, 2,400 k-points, 4 steps) on 16 vCPUs (Intel Xeon), summing to 2.0 min.", "r²SCAN single point, 2 runs (spin-polarised, light settings): 54 s (4 atoms, 600 k-points) and 69 s (8 atoms, 300 k-points) on 4 vCPUs (Intel Xeon).", "r²SCAN single point with band energies (8 atoms, 2,400 k-points, bands at 614 k-points, spin-polarised): 75 s on 16 vCPUs (Intel Xeon).", "r²SCAN single point with density of states (8 atoms, 192 k-points, 1,536-point k-mesh for the density of states, spin-polarised): 33 s on 16 vCPUs (Intel Xeon).", "r²SCAN+SOC single point with density of states (8 atoms, 192 k-points, 1,536-point k-mesh for the density of states): 1.9 min on 16 vCPUs (Intel Xeon).", "Together these used 2.6 vCPU-hours."]}}